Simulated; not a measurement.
{"material": "amorphous Ta₀.₇Ca₀.₃O₂.₀₅ on monolayer WS₂", "family": "amorphous insulators on monolayer channels", "design": {"channel": "WS2", "host": "Ta", "guest": "Ca", "share": 0.3, "nitrogen": 0}, "what": "one cell of amorphous Ta₀.₇Ca₀.₃O₂.₀₅", "formula": "Ca10Ta24O70", "method": "Quenched from the melt with the learned potential PET-MAD, which also gave the vibrations, and relaxed with its cell in r²SCAN (our DFT code). The gap with vibrations is from one snapshot, so its difference from the gap at rest is noisy. A gap is at Γ. It passes over one filled level for every 20 anions, and up to as many empty ones that are spread over fewer than ten atoms. The optical permittivity is from r²SCAN in VASP.", "check_against_measurements": {"summary": "This method failed its check, against 20 barriers for holes by photoemission on MoS₂ and WS₂ of one or more layers. A change of insulator was 1.31 eV off (root mean square), where 0.5 was allowed and predicting no change gives 1.28. The values were 1.0 eV off, and the worst, one each of TiO₂ and ZnO, 2.5 eV. Three changes of channel on silica were 0.95 eV off, against 0.57. Six conduction edges by internal photoemission were from 0.4 eV too low to 1.4 eV too high. These figures are from before hydrogen was tethered to the anions in the melt. The channel's gap, which the barrier for electrons subtracts, is unchecked, as are the density, the permittivity and the bonds.", "properties": {}}, "caveats": ["By our own rule, a cell is partly crystallised if its cations' strongest Bragg peak is over half a perfect crystal's. Glassy ones have 0.15 to 0.4 of it, and some lie between.", "The hybrid's gaps of these glasses can miss those of real films by about 2 eV either way. Silica's is 9.9 eV against a measured 8.9 (Afanas'ev and Stesmans, 2000)."], "quench_ps": 14.1, "partly_crystallised": false, "density_g_cm3": 6.563, "optical_permittivity_zz": 3.824, "gap_ev": {"r2scan": 3.982, "hse06": 5.04, "dielectric_dependent_pbe0": 5.915, "dielectric_dependent_pbe0_with_vibrations": 5.963}, "cations": {"Ca": {"anions_around": 6.4, "median_bond_angstrom": 2.431}, "Ta": {"anions_around": 5.625, "median_bond_angstrom": 1.971}}, "largest_force_left_ev_angstrom": 0.031, "structure_from_learned_potential": {"lattice_angstrom": [[11.44, 0.0, 0.0], [0.0, 11.44, 0.0], [0.0, 0.0, 11.44]], "sites_fractional": [["Ca", 0.3885, 0.6072, 0.6461], ["Ca", 0.9359, 0.3252, 0.8162], ["O", 0.5803, 0.6771, 0.7178], ["O", 0.4154, 0.6374, 0.8706], ["O", 0.8447, 0.3606, 0.2485], ["O", 0.0715, 0.0872, 0.533], ["O", 0.8268, 0.1446, 0.7424], ["Ta", 0.2827, 0.6626, 0.1465], ["O", 0.57, 0.4499, 0.824], ["O", 0.4308, 0.8969, 0.3391], ["Ca", 0.1827, 0.571, 0.8853], ["O", 0.1269, 0.7696, 0.4336], ["O", 0.4412, 0.7575, 0.0991], ["Ta", 0.6576, 0.5524, 0.4675], ["Ca", 0.4481, 0.3911, 0.9975], ["Ta", 0.7967, 0.0805, 0.8961], ["O", 0.0889, 0.3772, 0.4196], ["O", 0.9023, 0.8, 0.3892], ["O", 0.9688, 0.7961, 0.6118], ["O", 0.2118, 0.6892, 0.6862], ["O", 0.9495, 0.7236, 0.939], ["Ca", 0.8027, 0.8072, 0.1071], ["Ta", 0.1614, 0.0458, 0.6765], ["O", 0.0547, 0.5224, 0.0546], ["Ta", 0.5525, 0.6403, 0.198], ["O", 0.6145, 0.2301, 0.6745], ["O", 0.4231, 0.8797, 0.7881], ["Ta", 0.945, 0.437, 0.4879], ["O", 0.2981, 0.5279, 0.0576], ["O", 0.3, 0.3832, 0.3107], ["O", 0.628, 0.7724, 0.2475], ["O", 0.5776, 0.5699, 0.0483], ["O", 0.7505, 0.83, 0.6821], ["O", 0.1339, 0.0525, 0.0166], ["Ta", 0.258, 0.304, 0.7583], ["O", 0.1459, 0.2956, 0.8875], ["Ta", 0.092, 0.2008, 0.0252], ["Ta", 0.9265, 0.1529, 0.5976], ["O", 0.7591, 0.6057, 0.8752], ["O", 0.6774, 0.1457, 0.9867], ["O", 0.294, 0.0605, 0.2158], ["O", 0.7496, 0.6732, 0.5204], ["Ta", 0.7533, 0.4377, 0.1449], ["Ta", 0.8956, 0.1766, 0.2744], ["O", 0.854, 0.0083, 0.5522], ["O", 0.1183, 0.9069, 0.7492], ["O", 0.6197, 0.3434, 0.1205], ["Ta", 0.8239, 0.8505, 0.525], ["O", 0.4028, 0.6138, 0.2563], ["O", 0.0119, 0.2446, 0.1673], ["O", 0.4215, 0.2805, 0.8224], ["O", 0.2267, 0.268, 0.1185], ["O", 0.8529, 0.9474, 0.9651], ["Ta", 0.597, 0.8553, 0.7433], ["O", 0.1644, 0.3087, 0.6245], ["Ta", 0.0212, 0.7047, 0.3156], ["Ta", 0.3293, 0.2283, 0.2528], ["O", 0.2625, 0.1874, 0.3976], ["O", 0.7762, 0.4412, 0.4691], ["O", 0.9238, 0.3236, 0.6182], ["Ta", 0.9201, 0.5681, 0.9805], ["O", 0.5247, 0.6713, 0.4454], ["O", 0.3787, 0.9505, 0.0031], ["Ta", 0.5986, 0.6079, 0.8686], ["O", 0.6456, 0.9957, 0.8139], ["O", 0.5437, 0.005, 0.162], ["O", 0.9788, 0.552, 0.5846], ["O", 0.9898, 0.7801, 0.1752], ["O", 0.2507, 0.8343, 0.1941], ["Ca", 0.4624, 0.089, 0.8735], ["Ta", 0.1351, 0.7985, 0.6012], ["Ta", 0.3994, 0.7934, 0.9274], ["O", 0.9809, 0.0433, 0.2834], ["O", 0.2939, 0.4604, 0.7698], ["O", 0.5249, 0.8739, 0.5866], ["O", 0.5618, 0.4748, 0.5792], ["O", 0.2856, 0.5106, 0.5105], ["O", 0.6949, 0.9023, 0.4275], ["O", 0.6425, 0.528, 0.2915], ["O", 0.4546, 0.1966, 0.0478], ["O", 0.286, 0.1219, 0.7499], ["O", 0.8056, 0.6011, 0.1197], ["Ta", 0.5482, 0.8332, 0.4291], ["Ca", 0.0687, 0.8666, 0.0012], ["Ca", 0.1597, 0.0015, 0.3681], ["Ta", 0.2508, 0.362, 0.4799], ["O", 0.9582, 0.557, 0.3454], ["O", 0.1614, 0.6213, 0.2474], ["O", 0.3797, 0.3096, 0.5985], ["O", 0.2411, 0.7452, 0.9812], ["O", 0.2288, 0.9334, 0.5587], ["O", 0.584, 0.7857, 0.9127], ["Ta", 0.5181, 0.3456, 0.691], ["Ca", 0.1101, 0.4277, 0.2195], ["O", 0.893, 0.2146, 0.4353], ["O", 0.9784, 0.5149, 0.8323], ["Ca", 0.8824, 0.6581, 0.7263], ["O", 0.8318, 0.4089, 0.0034], ["Ta", 0.3849, 0.9339, 0.1716], ["Ta", 0.589, 0.1642, 0.1396], ["O", 0.9313, 0.1775, 0.9538], ["O", 0.4914, 0.2163, 0.2746], ["O", 0.7473, 0.1379, 0.2162], ["O", 0.0389, 0.1416, 0.7336]]}, "structure_after_r2scan": {"lattice_angstrom": [[11.532, -0.143, -0.116], [-0.143, 11.897, 0.211], [-0.116, 0.211, 10.82]], "sites_fractional": [["Ca", 0.394, 0.6051, 0.6427], ["Ca", 0.8161, 0.327, 0.8092], ["O", 0.5863, 0.6864, 0.7107], ["O", 0.4195, 0.6347, 0.8718], ["O", 0.8265, 0.3543, 0.2658], ["O", 0.089, 0.1084, 0.5432], ["O", 0.8195, 0.1279, 0.7328], ["Ta", 0.2825, 0.6562, 0.1455], ["O", 0.5714, 0.4677, 0.8275], ["O", 0.4559, 0.903, 0.3195], ["Ca", 0.1774, 0.5653, 0.8719], ["O", 0.1332, 0.7494, 0.4377], ["O", 0.443, 0.7552, 0.0977], ["Ta", 0.6747, 0.5631, 0.4754], ["Ca", 0.44, 0.4113, 0.9965], ["Ta", 0.77, 0.0769, 0.9006], ["O", 0.0984, 0.3869, 0.4155], ["O", 0.9158, 0.8049, 0.3832], ["O", 0.978, 0.7885, 0.6192], ["O", 0.2298, 0.6899, 0.6925], ["O", 0.9962, 0.678, 0.8997], ["Ca", 0.8316, 0.8944, 0.202], ["Ta", 0.1683, 0.0378, 0.6864], ["O", 0.0474, 0.4744, 0.0184], ["Ta", 0.5533, 0.6545, 0.2097], ["O", 0.6546, 0.2844, 0.6837], ["O", 0.4239, 0.8651, 0.7645], ["Ta", 0.9693, 0.4449, 0.5053], ["O", 0.2851, 0.5224, 0.0612], ["O", 0.3184, 0.3736, 0.2927], ["O", 0.643, 0.7858, 0.2335], ["O", 0.5845, 0.5743, 0.0632], ["O", 0.7577, 0.8458, 0.6855], ["O", 0.0918, 0.0446, 0.0266], ["Ta", 0.2724, 0.2931, 0.7654], ["O", 0.1594, 0.2706, 0.8874], ["Ta", 0.0625, 0.1901, 0.0131], ["Ta", 0.9408, 0.1547, 0.6145], ["O", 0.7598, 0.634, 0.8871], ["O", 0.6554, 0.1618, 0.973], ["O", 0.2863, 0.0517, 0.216], ["O", 0.7575, 0.6914, 0.5228], ["Ta", 0.7429, 0.4407, 0.1558], ["Ta", 0.8769, 0.182, 0.275], ["O", 0.8966, 0.001, 0.5539], ["O", 0.1373, 0.894, 0.7635], ["O", 0.6039, 0.345, 0.1334], ["Ta", 0.8428, 0.8594, 0.529], ["O", 0.4032, 0.6086, 0.2595], ["O", 0.9889, 0.2463, 0.1625], ["O", 0.4421, 0.2749, 0.8257], ["O", 0.196, 0.2473, 0.1266], ["O", 0.8227, 0.9589, 0.9935], ["Ta", 0.5994, 0.8572, 0.7365], ["O", 0.1819, 0.3058, 0.6233], ["Ta", 0.0239, 0.7001, 0.3123], ["Ta", 0.326, 0.2218, 0.2371], ["O", 0.2552, 0.1907, 0.3935], ["O", 0.7955, 0.4672, 0.5139], ["O", 0.9433, 0.3162, 0.6297], ["Ta", 0.9151, 0.5496, 0.9695], ["O", 0.5478, 0.6827, 0.4154], ["O", 0.3516, 0.9351, 0.9837], ["Ta", 0.6024, 0.6216, 0.8755], ["O", 0.6317, 0.998, 0.8111], ["O", 0.516, 0.0272, 0.1155], ["O", 0.025, 0.545, 0.6075], ["O", 0.9925, 0.7805, 0.1642], ["O", 0.2543, 0.8219, 0.1952], ["Ca", 0.4645, 0.087, 0.8951], ["Ta", 0.1425, 0.7938, 0.6075], ["Ta", 0.395, 0.7869, 0.9157], ["O", 0.9471, 0.0433, 0.2753], ["O", 0.3102, 0.4455, 0.7851], ["O", 0.5444, 0.8773, 0.5666], ["O", 0.5596, 0.493, 0.5768], ["O", 0.2994, 0.5027, 0.5024], ["O", 0.7246, 0.917, 0.4086], ["O", 0.6562, 0.5376, 0.2972], ["O", 0.4208, 0.2261, 0.0734], ["O", 0.2948, 0.1178, 0.7539], ["O", 0.835, 0.5777, 0.1268], ["Ta", 0.5786, 0.8414, 0.4044], ["Ca", 0.07, 0.8476, 0.9771], ["Ca", 0.1388, 0.03, 0.3646], ["Ta", 0.2653, 0.3593, 0.4705], ["O", 0.953, 0.5631, 0.3637], ["O", 0.1493, 0.6135, 0.234], ["O", 0.3992, 0.3107, 0.5881], ["O", 0.2414, 0.7306, 0.9755], ["O", 0.2119, 0.9342, 0.5492], ["O", 0.5775, 0.7885, 0.911], ["Ta", 0.5272, 0.3603, 0.6951], ["Ca", 0.1231, 0.4166, 0.1978], ["O", 0.8902, 0.2032, 0.4438], ["O", 0.9024, 0.4877, 0.8112], ["Ca", 0.8764, 0.6476, 0.7127], ["O", 0.7981, 0.4035, 0.0035], ["Ta", 0.3704, 0.9342, 0.1629], ["Ta", 0.5731, 0.1782, 0.1517], ["O", 0.9025, 0.1827, 0.9456], ["O", 0.4881, 0.1862, 0.2965], ["O", 0.7265, 0.137, 0.2209], ["O", 0.0429, 0.1062, 0.7603]]}, "run_times": ["r²SCAN and HSE06 on the channel in our DFT code, 2 runs (3 to 12 atoms): 22 to 28 s each on 16 vCPUs (AMD EPYC, Intel Xeon).", "melt, quench and vibrations of the glass with PET-MAD, 6 runs (104 atoms): 1,608 to 1,800 s each on 4 vCPUs (AMD EPYC).", "r²SCAN relaxation of the glass in our DFT code, 6 runs (104 atoms): 127 to 1,175 s each on 16 vCPUs (AMD EPYC, Intel Xeon).", "levels of the glass in our DFT code, once with HSE06 and twice with dielectric-dependent PBE0, 6 runs (104 atoms): 307 to 960 s each on 16 vCPUs (AMD EPYC, Intel Xeon).", "melt and quench of the film with PET-MAD, 16 runs (125 atoms): 1,939 to 2,838 s each on 4 vCPUs (AMD EPYC).", "relaxation of the sheet on the film with PET-MAD and D3, 16 runs (161 atoms): 454 to 661 s each on 4 vCPUs (AMD EPYC).", "r²SCAN+rVV10 relaxation of the stack in our DFT code, 16 runs (161 atoms): 71 to 257 s each on 16 vCPUs (AMD EPYC, Intel Xeon)."]}